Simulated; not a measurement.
{"formula": "BaNiNpO6", "space_group": "C2", "property": "lattice thermal conductivity", "of": {"temperature_K": 300}, "method": {"name": "the phonons' Boltzmann equation with three-phonon, four-phonon and isotope scattering but none by spins, and wave-like tunnelling between branches, on forces from r²SCAN+U", "program": "The DFT code, phono3py 4.13 and FourPhonon 1.3, with our own scripts for the force constants", "known_error": "In our test of r²SCAN near 300 K on 44 crystals that are bonded in three dimensions, it lay typically 13% above single crystals' measured values and 50% above polycrystals', and one in ten was off by a factor of 2. None of those was a metal or a magnet, or held hydrogen."}, "notes": ["The crystal is taken as perfectly ordered, and any mixing of its elements on one kind of site, as in a solid solution, would usually lower the conductivity, and greatly if their masses differ widely.", "The conductivity is a mean over directions, for the perfect lattice as it is at 0 K, whether or not that survives to this temperature.", "The force constants were fitted to the forces in 78 randomly displaced supercells, with Born charges found by perturbation theory with PBEsol+U, on the crystal as relaxed in that, with a U of 6.2 eV on Ni.", "The strongest bonds set the cubic forces' share, which says little of a loosely held atom.", "The carriers' medians are weighted by the heat that each mode carries, and that of the free path needn't be the product of the other two. These medians follow whichever modes still carry the heat, so more scattering can raise them.", "Branches are counted from the lowest at each wavevector.", "The phonons' mesh has 1,134 wavevectors, and a listed mode's share of the heat is that of all its equivalent wavevectors together. The modes nearest Γ also stand for the longer waves that the mesh misses, so their shares, and those of the lowest frequencies, depend on the mesh.", "Tunnelling between branches is in the conductivity, and is left out of the shares of the heat and of the medians.", "An element's sites are numbered in the order in which the structure lists them.", "The heat capacity and the diffusivity too are the vibrations' alone.", "Np is taken as one isotope, and the defects that radioactive decay leaves in a real crystal, which lower its conductivity, are left out.", "Wavevectors q are in the reciprocal axes of the conventional cell. After ≡ comes the shortest equivalent one.", "The vibrations are calculated without spin–orbit coupling, which can shift them with such heavy atoms.", "We haven't tested the vibrations of any compound of Np, Pu, Am or Cm against measurement.", "The remaining notes are on the crystal's structure and ground state.", "In our tests on oxides, the gap in r²SCAN with a U missed measured ones by 0.5 eV on average, and was about as often too wide as too narrow.", "With spin–orbit coupling a gap in r²SCAN+U is usually too narrow, so it needn't be nearer the real one than the gap without.", "r²SCAN+U can choose the wrong magnetic order, or give one to a crystal that really has none."], "structure": {"cell": {"a": 5.401, "b": 8.893, "c": 5.847, "beta": 92.12}, "sites": [["Ba", "2a", 0, 0, 0], ["Ni", "2b", 0, 0.6817, 0.5], ["Np", "2b", 0, 0.346, 0.5], ["O", "4c", 0.1222, 0.5229, 0.6893], ["O", "4c", 0.1778, 0.206, 0.7046], ["O", "4c", 0.1782, 0.8246, 0.6785]], "relaxed_in": "r²SCAN+U (U = 2.4 eV on Ni)", "starting_structure": "a calculated one from the Alexandria database"}, "values": {"conductivity_W_per_m_K": 2.9, "conductivity_by_axis_W_per_m_K": {"a": 3.1, "b": 3.1, "c": 2.5}, "isotopically_pure_conductivity_W_per_m_K": 2.9, "conductivity_in_100_nm_grains_W_per_m_K": 2.2, "conductivity_by_axis_within_one_100_nm_grain_W_per_m_K": {"a": 2.4, "b": 2.4, "c": 1.8}, "frequency_below_which_heat_is_carried_in_100_nm_grains_cm-1": {"50%": 54, "90%": 253}, "percent_of_heat_by_the_lowest_three_branches_in_100_nm_grains": 75, "lattice_thermal_diffusivity_mm2_per_s": 1.3, "isochoric_heat_capacity_MJ_per_m3_K": 2.14, "heat_carriers": {"median_free_path_nm": 18, "median_speed_km_per_s": 2.2, "median_lifetime_ps": 7.9, "percent_of_heat_capacity_that_carries_half_the_heat": 1.5}, "frequency_below_which_heat_is_carried_cm-1": {"50%": 48, "90%": 140}, "percent_of_heat_by_frequency_cm-1": {"0 to 50": 53, "50 to 100": 33, "100 to 150": 4, "150 to 200": 1, "200 to 250": 1, "250 to 300": 2, "300 to 350": 1, "350 to 400": 0, "over 400": 5}, "percent_of_heat_by_branch": {"1": 24, "2": 31, "3": 26, "4": 3, "5": 3, "6": 2, "7 to 27": 11}, "modes_that_carry_the_most_heat": [{"branch": 3, "at": "q = (0, 1/7, 0)", "equivalent_wavevectors": 2, "frequency_cm-1": 25, "speed_km_per_s": 4.7, "lifetime_ps": 53, "percent_of_heat": 3.3}, {"branch": 3, "at": "q = (0, 0, 1/9)", "equivalent_wavevectors": 2, "frequency_cm-1": 26, "speed_km_per_s": 4.0, "lifetime_ps": 50, "percent_of_heat": 2.9}, {"branch": 2, "at": "q = (1/9, 0, 0)", "equivalent_wavevectors": 2, "frequency_cm-1": 16, "speed_km_per_s": 2.5, "lifetime_ps": 82, "percent_of_heat": 2.1}, {"branch": 3, "at": "q = (1/9, 1/7, 0)", "equivalent_wavevectors": 4, "frequency_cm-1": 39, "speed_km_per_s": 4.3, "lifetime_ps": 17, "percent_of_heat": 1.9}, {"branch": 3, "at": "q = (1/9, 0, 0)", "equivalent_wavevectors": 2, "frequency_cm-1": 32, "speed_km_per_s": 4.5, "lifetime_ps": 21, "percent_of_heat": 1.7}, {"branch": 2, "at": "q = (0, 1/7, 1/9)", "equivalent_wavevectors": 4, "frequency_cm-1": 19, "speed_km_per_s": 2.8, "lifetime_ps": 33, "percent_of_heat": 1.5}, {"branch": 1, "at": "q = (0, 1/7, 1/9)", "equivalent_wavevectors": 4, "frequency_cm-1": 17, "speed_km_per_s": 2.2, "lifetime_ps": 46, "percent_of_heat": 1.4}, {"branch": 3, "at": "q = (0, 1/7, 1/9)", "equivalent_wavevectors": 4, "frequency_cm-1": 35, "speed_km_per_s": 4.2, "lifetime_ps": 12, "percent_of_heat": 1.3}], "heat_capacity_weighted_anharmonic_linewidth_percent_of_frequency": 2.8, "cubic_forces_at_classical_thermal_displacements_percent_of_harmonic": 15, "four_phonon_percent_of_heat_carrying_phonons_scattering": 7, "tunnelling_percent_of_conductivity": 6}, "ground_state": {"method": "r²SCAN+U", "program": "dft", "energy_above_hull_meV_per_atom": 134, "magnetic_order": "antiferromagnetic"}, "notes_on_the_results": {"notes": ["The forces are those of the antiferromagnetic state that was calculated, at 0 K. Its spins or orbitals then have less symmetry than the crystal, so the fit averages the force constants over their domains, and misses the harmonic forces by 1.3%. Heat that the spins carry is left out, and so is their scattering of phonons. That scattering would lower the lattice's part, above all where the spins are disordered. In our test at 300 K, MnF₂, MnO and MnTe, and NiO and Fe₂O₃ with a U, came out at 0.7 to 1.4 times their measured conductivities, but Cr₂O₃ at 3.4 times.", "The conductivity would be 7% higher without four-phonon scattering, and unchanged in the relaxation-time approximation.", "Our own correction for the longest sound waves, which phono3py's mesh samples poorly, gives 10% of the conductivity.", "The grains' walls are taken to scatter every phonon. The conductivity in grains includes 0.19 W/(m K) of tunnelling, which was calculated again with the walls' scattering added to the modes' widths. The values by axis within one grain include tunnelling.", "Tunnelling isn't calculated again for the mean values without four-phonon scattering and with one isotope of each element, but is held at 0.19 W/(m K).", "By the fitted force constants, the lowest optical mode at Γ is 84 cm⁻¹, moving the atoms mostly along b, with 73% of its kinetic energy on Ba and 17% on Np; and the lowest mode of the waves that double the cell, at q = (1, 0, 1/2) ≡ (0, 1, 1/2), is 35 cm⁻¹, with 36% of its kinetic energy on Ba, 33% on Np and 25% on O (14% on O2 and 11% on O3). Under 40 cm⁻¹ the fit can be off by tens of cm⁻¹, and can hide a weak instability. A mode can be low because its atoms are heavy, so these shares needn't show which atom is held most loosely.", "A separate calculation of its harmonic spectrum, by frozen waves, found no imaginary mode at its own wavevectors."]}, "run_times": {"this_property": ["Drawing of randomly displaced supercells: 2 s on 4 vCPUs (AMD EPYC).", "r²SCAN+U single point, 82 runs (spin-polarised): from 1.9 min (54 atoms, 2×2×2 k-mesh) to 15 min (90 atoms, 2×2×2 k-mesh) on 16 vCPUs, summing to 8.1 h.", "PBEsol+U single point, 4 runs (18 atoms, spin-polarised): from 29 s (24 k-points, light settings) to 78 s (36 k-points) on 4 vCPUs (Intel Xeon), summing to 3.3 min.", "PBEsol+U single point, 2 runs (18 atoms, spin-polarised): 53 s (147 k-points) and 88 s (192 k-points) on 16 vCPUs (Intel Xeon).", "PBEsol+U search for the lowest filling of the orbitals, 2 runs (18 atoms, 12 k-points, spin-polarised, light settings): 19 s to 2.2 min each on 4 vCPUs (Intel Xeon).", "PBEsol+U relaxation (18 atoms, 72 k-points, spin-polarised, 7 steps): 5.3 min on 16 vCPUs (Intel Xeon).", "PBEsol+U single point with band energies, 3 runs (18 atoms, 147 k-points, spin-polarised): from 82 s (bands at 30 k-points) to 4.0 min (bands at 246 k-points) on 16 vCPUs (Intel Xeon), summing to 6.8 min.", "PBEsol+U DFPT permittivity and Born charges with their ground state (18 atoms, 90 k-points, 360-point k-mesh for the field's response in a reduced basis, spin-polarised): 8.7 min on 32 vCPUs (Intel Xeon).", "phono3py and FourPhonon, phonon Boltzmann transport with three-phonon scattering and randomly sampled four-phonon processes, after a fit of force constants to given forces (9 atoms, 1,134 three-phonon q-points): 6.9 min on 16 vCPUs (AMD EPYC).", "Together these used 141 vCPU-hours."]}}